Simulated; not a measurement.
{"formula": "Sc2Ir5SiB2", "space_group": "P4/mbm", "property": "surface energy and work function", "of": {"face": "(3 1 1)", "termination": "half a plane of Ir, with B at 0.52 Å beneath it as cut"}, "method": {"name": "r²SCAN on a slab", "program": "dft", "known_error": "In our r²SCAN tests, work functions were 0.2 eV too low on average and up to 0.7 (37 faces of 16 crystals), and five elements' mean surface energies within 21% of measurement; compounds' are untested."}, "notes": ["The surface stress is rough: in our test on one face of a metal, it went from 0.8 to 1.9 N/m with the mesh and the thickness.", "The cut leaves half of one plane on each side, and a face that ends in a whole plane can have very different values.", "The slab is bare and stoichiometric. A learned potential (PET-OMat) chose its cut and starting positions, from which r²SCAN relaxed it. A reconstruction may have been missed, and no other thickness was tried.", "The values leave out spin–orbit coupling."], "structure": {"cell": {"a": 9.187, "c": 3.108}, "sites": [["Sc", "4g", 0.1753, 0.6753, 0], ["Ir", "2c", 0, 0.5, 0.5], ["Ir", "8j", 0.0704, 0.2123, 0.5], ["Si", "2a", 0, 0, 0], ["B", "4g", 0.3761, 0.8761, 0]], "relaxed_in": "r²SCAN", "starting_structure": "a measured one from the Crystallography Open Database", "slab": {"atoms": 100, "thickness_A": 10.6, "surface_cell": {"a": 9.7, "b": 13.09, "gamma": 103.2}}}, "values": {"surface_energy_J_per_m2": 2.02, "work_function_eV": 4.51, "tensile_surface_stress_averaged_over_directions_N_per_m": 2.9, "outer_atoms_move_out_from_slab_middle_A": {"Ir": -0.41}}, "ground_state": {"method": "r²SCAN", "program": "dft", "energy_above_hull_meV_per_atom": 0, "magnetic_order": "none"}, "notes_on_the_results": {"notes": ["The cut breaks 19.4 Sc–Ir (2.76 to 2.93 Å), 17.8 Ir–Ir (2.72 to 3.11 Å), 9.7 Ir–B (2.22 to 2.24 Å), 6.5 Ir–Si (2.58 Å), 4.9 Sc–B (2.61 to 2.79 Å) and 3.2 Sc–Sc (3.11 Å) bonds per nm², for the two new faces together.", "Another cut of this face gives 2.08 J/m², as the mean of its two sides."]}, "run_times": {"this_property": ["The learned potential PET-OMat, first guess at the structure, which DFT may not use (20 atoms): 8 s on 4 vCPUs (AMD EPYC).", "The learned potential PET-OMat, screening and relaxations of candidate slabs, 3 runs (at most 112 atoms): from 71 s (1 face) to 2.1 min (10 faces) on 16 vCPUs, summing to 5.1 min.", "r²SCAN relaxation in a fixed cell, 2 runs (100 atoms, 12 k-points, cell with vacuum): 2.9 min (6 steps) and 4.5 min (7 steps) on 16 vCPUs.", "r²SCAN single point, 2 runs (100 atoms, 30 k-points, cell with vacuum): 8 to 11 s each on one H100 GPU.", "r²SCAN single point, 2 runs: 1.8 min (40 atoms, 450 k-points) and 4.4 min (20 atoms, 930 k-points) on 4 vCPUs (Intel Xeon 6975P-C).", "r²SCAN relaxation in a fixed cell (40 atoms, 48 k-points, cell with vacuum, 5 steps): 6 s on one H100 GPU.", "r²SCAN relaxation in a fixed cell (80 atoms, 18 k-points, cell with vacuum, 7 steps): 72 s on 16 vCPUs (AMD EPYC).", "r²SCAN single point, 3 runs: from 2.5 min (20 atoms, 864 k-points) to 8.4 min (40 atoms, 108 k-points, cell with vacuum) on 4 vCPUs (Intel Xeon), summing to 19 min.", "Together these used 5.3 vCPU-hours and 25 s of an H100.", "These runs were for 4 cuts of its faces together."]}}